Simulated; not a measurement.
{"formula": "Ru2AsP3", "space_group": "Pm", "property": "second-order optical susceptibility", "method": {"name": "r²SCAN perturbation theory to third order, for the electrons at low frequency with the ions held", "program": "The DFT code, with our own scripts for the figures over directions", "known_error": "In our tests on CdTe, ZnGeP₂, GaAs and ZnO, whose gaps in r²SCAN are under 1.5 eV, the largest entries were 1.2, 1.2, 1.35 and 3.2 times those measured with infrared light (ZnO's by Zu et al., arXiv:2304.14532), and a smaller entry was far rougher."}, "notes": ["The response has local fields but no excitons, and keeps r²SCAN's own gap, which is about 0.5 eV on its k-mesh, though a mesh can miss the band edges.", "d is half of χ⁽²⁾, in Voigt's notation with x, y and z along a, b and c. Symmetry, and Kleinman's at low frequency, gives the entries that aren't listed, and all change sign in the inverted crystal.", "A powder's d is Kurtz and Perry's root mean square over orientations, which ignores phase matching. The largest d is a size, without its sign."], "caution": "The crystal's structure or ground state is in some doubt; see the notes after the results.", "structure": {"cell": {"a": 5.197, "b": 2.923, "c": 5.98, "beta": 90.81}, "sites": [["Ru", "1a", 0, 0, 0], ["Ru", "1b", 0.4843, 0.5, 0.5135], ["As", "1a", 0.8341, 0, 0.3807], ["P", "1a", 0.1681, 0, 0.6423], ["P", "1b", 0.332, 0.5, 0.134], ["P", "1b", 0.6586, 0.5, 0.882]], "relaxed_in": "r²SCAN", "starting_structure": "a calculated one from the Open Quantum Materials Database"}, "values": {"powder_d_pm_per_V": 39.4, "largest_d_with_pump_and_harmonic_polarised_alike_pm_per_V": 72.6, "light_polarised_for_that_d": "at θ = 82° from z and φ = 0° from x", "d_pm_per_V": {"d11": 71.2, "d33": 26.5, "d12": 16.1, "d32": 12.2, "d31": 7.31, "d13": 7.19}, "refractive_indices_for_light_polarised": {"along b": 3.95, "at θ = 83° from z and φ = 0° from x": 4.307, "at θ = 7° from z and φ = 180° from x": 4.472}, "miller_ratio_pm_per_V": 0.008}, "ground_state": {"method": "r²SCAN", "program": "dft", "energy_above_hull_meV_per_atom": 14, "magnetic_order": "none"}, "notes_on_the_results": {"notes": ["Miller's ratio is the powder's d over the cube of the mean linear susceptibility. The run bounds its own numerical error at 0.14 pm/V in an entry of d.", "The remaining notes are on the crystal's structure and ground state.", "In r²SCAN, a gap as narrow as this crystal's is often half the real one, or less."]}, "run_times": {"this_property": ["r²SCAN DFPT Raman tensors and χ⁽²⁾ with their ground state (6 atoms, 160 k-points, 784-point k-mesh for the density and further k-points of its own for the field's response): 3.0 min on 16 vCPUs (AMD EPYC)."]}}